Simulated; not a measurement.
{"formula": "Fe5Ga3", "space_group": "Cmmm", "property": "magnetic moments under pressure", "method": {"name": "r²SCAN, from cells of slightly less and more volume with the shape and atoms relaxed, at 0 K", "program": "dft", "known_error": "In our tests of r²SCAN on three strongly magnetic metals, the net moment's fall with pressure was within 12% of the measured one in two of them, but three times too small in YFe₂, and in 29 crystals whose d ln m/d ln V was 1 or more, another meta-GGA found no magnetic order in half, and typically differed by a factor of two in the rest."}, "notes": ["The remaining notes are on the crystal's structure and ground state.", "r²SCAN puts the magnetic metals Cr, Fe and Co too low in energy beside many of their compounds, so one that has been made can seem unstable, most of all where that element is among its competing phases.", "r²SCAN can give a metal moments that are too large, or that the real one lacks, and can choose the wrong order."], "structure": {"cell": {"a": 7.571, "b": 7.738, "c": 3.471}, "sites": [["Fe", "2a", 0, 0, 0], ["Fe", "4e", 0.25, 0.25, 0], ["Fe", "4h", 0.2499, 0, 0.5], ["Ga", "2b", 0.5, 0, 0], ["Ga", "4j", 0, 0.2368, 0.5]], "relaxed_in": "r²SCAN", "starting_structure": "a calculated one from the Alexandria database"}, "values": {"log_moment_slope_with_log_volume": 0.57, "hydrostatic_bulk_modulus_GPa": 146}, "ground_state": {"method": "r²SCAN", "program": "dft", "energy_above_hull_meV_per_atom": 27, "magnetic_order": "ferromagnetic"}, "notes_on_the_results": {"notes": ["With 2% less and more volume (steps of 0.02 in ln V), and the shape and atoms relaxed, in the same magnetic order, the pressure changes by +3.03 and −2.83 GPa, which is a bulk modulus of 146 GPa. Each 1% of volume changes a by 0.40%, b by 0.37% and c by 0.23%.", "The integral of the spin density's size, which is 1.85 μB per atom, changes by −1.20% when squeezed and by +1.08% when stretched, so d ln m/d ln V is 0.57. The net moment changes by −0.129 and +0.105 μB per formula unit."]}, "run_times": {"this_property": ["r²SCAN relaxation in a fixed cell, 8 runs (8 atoms, 900 k-points, spin-polarised): from 14 s (1 step) to 34 s (3 steps) on 16 vCPUs (AMD EPYC), summing to 2.7 min."]}}